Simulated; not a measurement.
{"material": "amorphous Zn₅₄In₂₂Sn₁₉Ga₅ oxide", "nominal_atomic_percent": {"Ga": 2.15, "In": 9.46, "O": 56.99, "Sn": 8.17, "Zn": 23.23}, "how_its_cells_were_made": "The learned potential PET-MAD-S 1.6 cooled 6 melts of about 100 atoms (starting temperature 3200 to 4000 K) at 71 to 220 K/ps, with its pressure corrected to DFT's, to 45% of their starting temperature, and then to 300 K in a few ps. VASP, in r²SCAN+rVV10 without spin, then relaxed each glass's atoms and volume at 0 K. Springs kept the hot anions from pairing. So fast a quench leaves more disorder than a real glass has, and the composition may really crystallise or unmix.", "cell": "Number 1 of 6. One cell's values scatter about the glass's.", "atoms_in_the_cell": {"Ga": 2, "In": 10, "O": 57, "Sn": 8, "Zn": 23}, "structure": {"method": "A learned potential's quench, last relaxed in r²SCAN+rVV10 by our DFT code.", "cubic_cell_side_angstrom": 10.796, "positions_angstrom": {"Ga": [[4.3, 6.5, 2.36], [2.02, 5.19, 1.28]], "In": [[8.88, 3.46, 7.26], [8.32, 0.34, 9.74], [4.46, 9.33, 4.58], [6.45, 6.85, 5.03], [10.39, 8.67, 9.46], [10.14, 5.45, 9.6], [2.19, 0.19, 8.68], [1.27, 4.54, 6.86], [10.33, 10.54, 6.68], [3.82, 5.73, 9.46]], "O": [[10.4, 2.22, 0.51], [8.27, 2.24, 8.97], [0.18, 8.43, 5.74], [6.82, 3.17, 0.65], [5.63, 10.19, 0.83], [9.96, 4.95, 6.14], [8.95, 10.17, 5.12], [4.19, 3.18, 4.96], [8.25, 4.97, 8.81], [8.16, 0.27, 1.1], [1.89, 6.27, 5.86], [5.92, 0.98, 5.83], [4.29, 1.83, 1.65], [10.72, 9.69, 2.87], [6.09, 8.01, 8.96], [0.13, 6.88, 8.19], [8.99, 7.29, 10.22], [9.16, 2.06, 5.79], [2.69, 5.76, 3.03], [1.67, 3.56, 2.27], [3.32, 9.85, 10.14], [0.17, 5.34, 0.76], [8.44, 8.32, 2.43], [7.17, 5.12, 4.25], [5.27, 6.14, 6.56], [2.58, 8.64, 3.63], [3.49, 0.44, 4.2], [5.23, 7.61, 3.45], [8.93, 9.66, 8.15], [10.17, 1.57, 3.14], [6.19, 8.79, 6.0], [3.56, 1.3, 7.5], [5.14, 2.41, 9.47], [6.77, 2.41, 3.13], [5.75, 5.3, 9.92], [8.52, 7.26, 5.3], [3.46, 8.88, 6.45], [3.04, 4.26, 10.78], [3.22, 4.4, 7.83], [1.08, 0.4, 5.31], [1.73, 0.33, 1.71], [6.43, 10.75, 8.68], [0.42, 1.18, 7.88], [1.05, 9.39, 8.09], [6.44, 3.37, 7.37], [1.56, 3.19, 5.32], [9.08, 3.97, 3.05], [6.07, 10.37, 3.55], [10.47, 6.8, 3.33], [0.1, 3.88, 8.49], [5.21, 4.92, 2.11], [2.12, 1.77, 10.03], [3.35, 6.77, 0.73], [0.53, 8.0, 0.45], [2.95, 7.4, 8.72], [10.28, 10.54, 10.37], [8.04, 5.78, 1.18]], "Sn": [[10.25, 0.42, 1.48], [9.58, 8.57, 4.13], [1.82, 7.87, 7.04], [9.69, 6.99, 1.4], [6.82, 3.64, 9.47], [1.7, 10.4, 3.59], [5.59, 1.5, 7.66], [7.16, 4.38, 2.37]], "Zn": [[9.81, 6.87, 6.64], [4.77, 7.78, 7.44], [10.51, 3.44, 1.97], [2.25, 2.16, 1.12], [3.78, 0.09, 0.97], [2.78, 3.94, 3.9], [7.12, 10.48, 5.17], [0.15, 2.16, 9.5], [9.17, 5.36, 4.41], [0.1, 2.08, 4.89], [7.17, 9.1, 7.65], [4.84, 4.33, 6.38], [5.29, 9.51, 9.88], [4.71, 3.53, 0.84], [5.16, 1.67, 4.01], [3.24, 2.92, 9.04], [2.86, 1.66, 5.7], [8.45, 2.18, 3.99], [2.38, 8.24, 10.7], [1.57, 7.02, 4.04], [7.18, 6.62, 9.96], [6.42, 1.3, 1.47], [6.96, 9.49, 2.07]]}}, "density": {"method": "The volume that VASP's r²SCAN+rVV10 gave after the learned potential's quench.", "known_error": "It was 4% from the measured density (root mean square) in 45 oxide glasses and dense films.", "g_per_cm3": 6.14}, "thermal_conductivity": {"method": "Calculated by the harmonic theory of Allen and Feldman, in r²SCAN+rVV10 without spin, by our plane-wave PAW DFT code. That relaxed the cell's atoms again at its volume, to 0.003 eV/Å, and found its force constants by perturbation theory, at 500 eV and Γ. They were interpolated to 4×4×4 wavevectors, with the long-ranged forces of the Born charges. A mode's diffusivity sums its couplings to the others by the heat flux, and we gave that sum's delta function a Gaussian's standard deviation of 0.96 meV, which is four spacings of the lower half of the modes. The modes have Bose–Einstein statistics, and the structure is frozen at every temperature. Anharmonicity, the long free paths of sound waves, any electrons' heat and a film's interfaces are left out.", "known_error": "It usually reads low, and it failed its check on films. For about 55 bulk oxide glasses at room temperature, it gave a median 0.8 of the measured value, and 0.65 to 1.1 for eight in ten. About a quarter of those were measured as diffusivities, which we multiplied by our own heat capacities. For 19 oxide and nitride films the median was 0.8 too, but that range was 0.5 to 1.6, and it predicted the changes between one laboratory's films no better than assuming none. In–Zn and In–Ga–Zn oxides read 0.45 to 0.75, and no oxide of Hf or Zr could be checked. Other temperatures are nearly unchecked, and the cold values can be much lower still, as Si₃N₄'s was at 100 K.", "at_300_k_w_per_m_k": 0.801, "along_x_y_and_z_at_300_k_w_per_m_k": [0.833, 0.756, 0.814], "by_temperature_w_per_m_k": {"100 K": 0.467, "150 K": 0.605, "200 K": 0.697, "250 K": 0.759, "300 K": 0.801, "400 K": 0.852, "500 K": 0.88, "600 K": 0.896}}, "dielectric_response": {"method": "Perturbation theory in r²SCAN+rVV10 by our DFT code, on a shifted 2×2×2 mesh, with the ions' part from the harmonic modes at Γ. One soft mode can dominate that part in a cell.", "known_error": "These weren't themselves checked against measurements. In 356 oxide cells both constants were a median 2% above those of a method in VASP, whose static constant erred by about 25% against measured oxides. That one was 1.6 to 1.8 times too high for five of nine films with much La or Zr, and only 0.4 to 0.6 of the four highest measured constants, those of Nb₂O₅, SrTa₂O₆, LaLuO₃ and a bismuth borate.", "electronic_dielectric_constant": 4.3, "static_dielectric_constant": 15.5, "mean_born_charges_e": {"Ga": 2.95, "In": 3.22, "O": -2.09, "Sn": 3.94, "Zn": 2.14}}, "notes_on_the_results": {"remarks": ["1 of the 6 melts showed Bragg peaks at first, and ended amorphous only when cooled again, faster."]}, "run_times": ["r²SCAN+rVV10 relaxation, perturbation theory with a field and Allen–Feldman sums in our DFT code (100 atoms): 577 s on 16 vCPUs (AMD EPYC)."]}